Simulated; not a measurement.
{"formula": "TiCuZnGa", "space_group": "Pmmm", "property": "magnetic ground state among collinear orders", "method": {"name": "r²SCAN", "program": "dft", "known_error": "On metals with no moment on V to Ni or in an f shell in our tests, it told rightly whether a magnet has a net moment or is an antiferromagnet in 4 of 7, gave moments to 7 of 18 that have no magnetic order, and made weak magnets' moments several times too large. Its competing phases and elements may have used any of our builds. Put on one zero, their energies agreed within 0.13 meV per atom in nine of ten, but about one magnetic run in fifty ended in another state."}, "notes": ["The moments are spins alone, and a site's is that within a sphere whose radius is about 0.4 of its atom's shortest bond."], "caution": "Some of these results are doubtful; see the notes after them.", "structure": {"cell": {"a": 3.784, "b": 3.79, "c": 3.946}, "sites": [["Ti", "1a", 0, 0, 0], ["Cu", "1g", 0, 0.5, 0.5], ["Zn", "1d", 0.5, 0, 0.5], ["Ga", "1f", 0.5, 0.5, 0]], "relaxed_in": "r²SCAN", "starting_structure": "a calculated one from the Alexandria database"}, "values": {"magnetic_order": "antiferromagnetic", "kind_of_order_is_decided_in_this_method": false, "net_moment_μB_per_formula_unit": 0.0, "site_moments_μB": {"Ti": [0.4, -0.4]}, "list_of_orders": [{"order": "the ground state's order (spins opposed in all of the Ti–Ti pairs at 3.79 Å)", "energy_meV_per_magnetic_atom": -4.3}, {"order": "no moments", "energy_meV_per_magnetic_atom": 0}]}, "ground_state": {"method": "r²SCAN", "program": "dft", "energy_above_hull_meV_per_atom": 56}, "notes_on_the_results": {"notes": ["By their coarse meshes of k-points, the list's energies can be several meV off.", "The magnetic order is undecided, since the lowest states are too close to rank with confidence. The values are for one of them. Spins are opposed in all of the Ti–Ti pairs at 3.79 Å and in all at 3.95 Å. The spins form alternating (111) layers, 2.2 Å apart. Only some starts reach its moments, and DFT often gives such a metal moments that the real one lacks, so this one's may not be real.", "This is the lowest state found from 11 collinear starts. The list's distances and energies, per Ti, are from rougher runs with fewer k-points, on the structure relaxed from parallel spins. With the full k-points, and relaxed only where that promised a gain, this state lies 3.7 meV per Ti below the state without moments. Relaxing this order promised next to no gain, so its structure is the one to which the parallel start relaxed."]}}